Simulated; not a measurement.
{"formula": "SnNbMoO6", "space_group": "P4_2nm", "property": "altermagnetism and spin splitting", "method": {"name": "r²SCAN+U (U = 2.7 eV on Mo)", "program": "dft", "known_error": "Its classing of a given order agreed with a second analysis for all 137 antiferromagnets in our tests, and r²SCAN overstated the largest splitting by 40% in the one metal that we set against photoemission (Yang et al., arXiv:2405.12575)."}, "notes": ["These values belong to the calculated collinear order, which may well not be the real one, and another order would have others.", "The remaining notes are on the crystal's structure and ground state.", "The gap in r²SCAN+U may be too narrow, but a U on Mo or W can also open a gap in a crystal that is really a metal.", "r²SCAN+U can choose the wrong magnetic order, or give one to a crystal that really has none."], "caution": "Some of these results are doubtful; see the notes after them.", "values": {"is_altermagnet": true, "largest_spin_moment_within_a_sphere_μB": 1.74, "wave_type": "d", "mean_splitting_in_the_top_1_eV_of_filled_states_eV": 0.06, "mean_splitting_in_the_bottom_1_eV_of_empty_states_eV": 0.035, "largest_splitting_in_those_filled_states_eV": 0.326, "is_clearly_below_other_sorts_of_order": false, "best_other_order_less_best_altermagnet_meV_per_magnetic_atom": 0.3}, "structure": {"cell": {"a": 4.781, "c": 9.5}, "sites": [["Sn", "2a", 0, 0, 0], ["Nb", "2a", 0, 0, 0.3359], ["Mo", "2a", 0, 0, 0.6672], ["O", "4c", 0.1876, 0.1876, 0.1716], ["O", "4c", 0.196, 0.196, 0.4889], ["O", "4c", 0.202, 0.202, 0.8376]], "relaxed_in": "r²SCAN+U (U = 2.7 eV on Mo)", "starting_structure": "a calculated one from the Alexandria database"}, "ground_state": {"method": "r²SCAN+U", "program": "dft", "energy_above_hull_meV_per_atom": 16, "magnetic_order": "antiferromagnetic"}, "notes_on_the_results": {"notes": ["In the calculated order, spins are parallel out to 4.78 Å, and opposed in all of the Mo–Mo pairs at 5.83 Å and in none at 6.76 Å. The real crystal's pattern can be another.", "It is an altermagnet, of d-wave type. No translation or inversion takes one spin's atoms to the other's, but a fourfold screw rotation does. So the two spins' bands are split, with a sign that changes across two surfaces through Γ. Of the orders that were searched, the best that isn't an altermagnet lies within 0.5 meV per Mo of it, which is too close to rank. That compares the best order of each sort on the structure and k-points of the search's rougher runs, and so leaves out what each gains by relaxing. An order that alternates from cell to cell is no altermagnet. For each of the 5 distinct ways to double the cell, the one that is most like this order was also run, with no atom moved from this order's own relaxed structure. The lowest of those, which alternates across the (101) planes, lies within 0.5 meV per Mo of it, which is too close to rank. The energy that is given for the best other order counts the lowest of the doubled cells too.", "The splittings leave out spin–orbit coupling, and are between each band and the same band of the other spin at its k-point. A mean splitting is over a mesh of 1,009 k-points that is skewed to keep off the planes where symmetry allows no splitting. The largest splitting found in the top 1 eV of the filled states is 0.33 eV, between −0.33 and −0.01 eV from the valence top, at a point near k = (0.25, 0.25, 0.5). Bands are paired in order of energy, which understates a splitting where they cross. Here k is in the reciprocal axes of the conventional cell."]}, "run_times": {"this_property": ["r²SCAN+U single point with band energies (18 atoms, 192 k-points, bands at 504 k-points, spin-polarised): 89 s on 16 vCPUs (AMD EPYC).", "r²SCAN+U single point, 6 runs (spin-polarised): from 15 s to 34 s (both of those: 36 atoms, 64 k-points) on 16 vCPUs (AMD EPYC), summing to 2.4 min.", "Together these used 62 vCPU-minutes."]}}